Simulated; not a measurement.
{"formula": "CuSnTe2", "space_group": "P2/m", "property": "Mössbauer parameters", "of": {"nucleus": "119Sn"}, "method": {"name": "r²SCAN+rVV10", "program": "dft", "known_error": "In our tests its isomer shifts missed 27 measured ones by 0.12 mm/s on average, and its splittings were typically a quarter off, and too large for tin(II)."}, "notes": ["The parameters are for atoms at rest. Velocities are for the γ ray of 23.87 keV. The splitting has the sign of eQVzz, for the excited level's tabulated quadrupole moment Q of −132 mb (Stone, IAEA, INDC(NDS)-0833, 2021). A site's number counts its element's sites in the structure's order.", "The isomer shift is against CaSnO₃ or SnO₂, from the density at the nucleus by a straight line that is fitted to the measured shifts of 27 sites. How well it ranks similar crystals hasn't been tested.", "Spin–orbit coupling is left out, which can move the gradients at and beside Sn and Te. In our tests it moved some heavy elements' by next to nothing, and Bi's in Bi₂Se₃ by over half."], "values": {"sites": {"Sn1": {"isomer_shift_mm_per_s": 3.27, "quadrupole_splitting_mm_per_s": -0.28, "Vzz_1e21_V_per_m2": 3.3, "asymmetry": 0.43, "Vzz_axis": "at 70° to its shortest bond (to Te)"}, "Sn2": {"isomer_shift_mm_per_s": 2.47, "quadrupole_splitting_mm_per_s": 0.16, "Vzz_1e21_V_per_m2": -1.9, "asymmetry": 0.37, "Vzz_axis": "at 22° to its shortest bond (to Te)"}}, "mean_isomer_shift_mm_per_s": 2.87}, "structure": {"cell": {"a": 7.161, "b": 4.31, "c": 7.32, "beta": 93.94}, "sites": [["Cu", "2m", 0.4011, 0, 0.3492], ["Sn", "1a", 0, 0, 0], ["Sn", "1f", 0, 0.5, 0.5], ["Te", "2m", 0.2469, 0, 0.6717], ["Te", "2n", 0.2593, 0.5, 0.194]], "relaxed_in": "r²SCAN+rVV10", "starting_structure": "a calculated one from the Alexandria database"}, "ground_state": {"method": "r²SCAN+rVV10", "program": "dft", "energy_above_hull_meV_per_atom": 73, "magnetic_order": "none"}, "notes_on_the_results": {"notes": ["By Löwdin's projections, Sn1's valence shell holds 1.81 s and 1.98 p electrons, of which the p orbital along the axis of Vzz holds 0.64 electrons, and the two across it 0.67 each on average; Sn2's valence shell holds 1.61 s and 2.17 p electrons, of which the p orbital along the axis of Vzz holds 0.73 electrons, and the two across it 0.72 each on average. These counts move charge from anions to cations, so they compare only between sites with like neighbours, and to about 0.03 electron. In our tests an imbalance of under 0.2 electron followed the gradient poorly. In a few test crystals an s electron was worth about +3.6 mm/s of shift, and a p electron −0.4."]}, "run_times": {"this_property": ["r²SCAN+rVV10 single point with electric field gradients, 2 runs (8 atoms): 20 s (882 k-points) and 39 s (1,716 k-points) on 16 vCPUs (AMD EPYC).", "r²SCAN+rVV10 single point (8 atoms, 400 k-points): 18 s on 16 vCPUs (AMD EPYC).", "Together these used 21 vCPU-minutes."]}}